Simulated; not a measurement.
{"formula": "Rb3AsO4", "space_group": "Pnma", "property": "surface energy and band edges", "of": {"face": "(0 1 1)", "termination": "Rb, with RbO at 0.50 Å beneath it as cut"}, "method": {"name": "r²SCAN on a slab, with HSE06 for the band edges that are marked so", "program": "dft", "known_error": "In our tests on ten faces, ionisation energies were on average 0.4 eV off in HSE06 and 0.8 in r²SCAN, and up to 1.1 and 1.7 too low (MgO), and seven faces' affinities 0.3 and 0.4 eV off on average, and up to 0.9 and 1.2; the surface energy is untested."}, "notes": ["The band edges are the crystal's own, and leave out the face's states in the gap.", "The cut breaks 15.7 Rb–O (2.76 to 3.19 Å) bonds per nm², for the two new faces together.", "The slab is bare and stoichiometric. A learned potential (PET-OMat) chose its cut and starting positions, from which r²SCAN relaxed it, with its middle held. A reconstruction may have been missed.", "The remaining notes are on the crystal's structure and ground state.", "The gap in r²SCAN is typically 20 to 30% too narrow, by our tests."], "caution": "Some of these results are doubtful; see the notes after them.", "structure": {"cell": {"a": 11.938, "b": 8.595, "c": 6.365}, "sites": [["Rb", "4c", 0.0701, 0.25, 0.138], ["Rb", "8d", 0.1446, 0.007, 0.696], ["As", "4c", 0.3859, 0.25, 0.7805], ["O", "4c", 0.266, 0.25, 0.925], ["O", "4c", 0.4962, 0.25, 0.9506], ["O", "8d", 0.1092, 0.5874, 0.1294]], "relaxed_in": "r²SCAN", "starting_structure": "a calculated one from the Materials Cloud three-dimensional crystals database, as copied in the data set Massive Atomic Diversity", "slab": {"atoms": 128, "thickness_A": 20.5, "surface_cell": {"a": 10.7, "b": 11.94, "gamma": 90.0}}}, "values": {"surface_energy_J_per_m2": 0.28, "ionisation_energy_eV": 4.51, "electron_affinity_eV": 0.34, "ionisation_energy_hse06_eV": 5.34, "electron_affinity_hse06_eV": 0.13, "filled_surface_states_above_valence_top_eV": 0.16, "tensile_surface_stress_averaged_over_directions_N_per_m": 0.3, "outer_atoms_move_out_from_slab_middle_A": {"Rb": -0.4}}, "ground_state": {"method": "r²SCAN", "program": "dft", "energy_above_hull_meV_per_atom": 0, "magnetic_order": "none"}, "notes_on_the_results": {"notes": ["Relaxing moves O atoms by up to 1.2 Å, so the values are of a face that has rearranged, and may no longer end as it was cut.", "The remaining notes are on the crystal's structure and ground state.", "Only estimates put some other structures of this formula higher, so one may still be lower. They rest partly on a stored DFT result in the DFT code's r²SCAN+rVV10, shifted by a fit to the scale of the DFT code's r²SCAN, and partly on a structure that a learned potential relaxed, and DFT didn't."]}, "run_times": {"this_property": ["The learned potential PET-OMat, first guess at the structure, which DFT may not use (32 atoms): 8 s on 4 vCPUs (Intel Xeon).", "The learned potential PET-OMat, screening and relaxations of candidate slabs, 3 runs (at most 128 atoms): from 1.8 min (1 face) to 14 min (12 faces) on 16 vCPUs (AMD EPYC), summing to 19 min.", "r²SCAN relaxation in a fixed cell, 6 runs (cell with vacuum): from 12 s (32 atoms, 6 k-points, 5 steps) to 1.7 min (64 atoms, 6 k-points, 6 steps) on 16 vCPUs, summing to 6.1 min.", "r²SCAN single point, 7 runs (cell with vacuum): from 16 s (64 atoms, 8 k-points) to 69 s (96 atoms, 4 k-points) on 16 vCPUs, summing to 5.8 min.", "r²SCAN single point, 5 runs (32 atoms): from 24 s (36 k-points) to 43 s (20 k-points) on 4 vCPUs, summing to 2.7 min.", "r²SCAN single point with band energies, 3 runs (cell with vacuum): from 54 s (64 atoms, 12 k-points, bands at 16 k-points) to 2.4 min (128 atoms, 4 k-points, bands at 12 k-points) on 16 vCPUs, summing to 4.7 min.", "r²SCAN single point with band energies, 2 runs (32 atoms, bands at 1 k-point): 24 s (12 k-points) and 31 s (18 k-points) on 4 vCPUs (Intel Xeon).", "HSE06 single point with band energies (32 atoms, 12 k-points, bands at 1 k-point): 42 s on 32 vCPUs (Intel Xeon).", "HSE06 single point, 3 runs (4 k-points, cell with vacuum): from 41 s (32 atoms) to 4.0 min (96 atoms) on 16 vCPUs, summing to 6.9 min.", "Together these used 12 vCPU-hours.", "These runs were for 3 cuts of its faces together."]}}